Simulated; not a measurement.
{"formula": "Mg2SeS", "space_group": "R-3m", "property": "Seebeck coefficient against doping and temperature", "of": {"carriers": "holes"}, "method": {"name": "Boltzmann equation at a constant relaxation time, on r²SCAN's bands with spin–orbit coupling", "program": "The DFT code and BoltzTraP2 26.3.1"}, "notes": ["BoltzTraP2 interpolated the bands from 214 k-points that symmetry leaves distinct, and misses further points near the edges by about 1 meV.", "Each mass is that of one parabolic band with as many holes and the same conductivity or Seebeck coefficient.", "The values without an axis are for grains of all orientations side by side.", "While one sign of carrier conducts, the coefficient depends on how the relaxation time changes with energy, and not on its length. The second set of values has scattering in proportion to the density of states, which in doped crystals missed measurements by more, nearly always falling short, and sometimes had the wrong sign.", "Doping only moves the Fermi level in the static crystal's bands, which is crude at 10²¹ per cm³. Phonon drag and polarons are left out, and whether the crystal can be so doped or so heated isn't calculated.", "The remaining notes are on the crystal's structure and ground state.", "The gap in r²SCAN is typically 20 to 30% too narrow, by our tests."], "caution": "Some of these results are doubtful; see the notes after them.", "values": {"net_doping_per_cm3": [1e+18, 1e+19, 1e+20, 1e+21], "seebeck_coefficient_microvolt_per_K": {"300 K": [479, 287, 130, 50], "600 K": [604, 407, 224, 97], "900 K": [680, 483, 292, 140]}, "seebeck_coefficient_with_scattering_by_density_of_states_microvolt_per_K": {"300 K": [398, 207, 57, 23], "600 K": [511, 315, 136, 45], "900 K": [584, 387, 199, 72]}, "seebeck_coefficient_by_axis_microvolt_per_K": {"a": {"300 K": [480, 287, 130, 49], "600 K": [603, 407, 224, 95], "900 K": [678, 481, 290, 135]}, "c": {"300 K": [478, 285, 122, 68], "600 K": [611, 415, 236, 138], "900 K": [726, 530, 343, 211]}}, "conductivity_over_relaxation_time_1e18_per_ohm_m_s": {"300 K": [0.041, 0.4, 3.3, 21], "600 K": [0.03, 0.29, 2.7, 20], "900 K": [0.025, 0.25, 2.4, 20]}, "conductivity_over_relaxation_time_by_axis_1e18_per_ohm_m_s": {"a": {"300 K": [0.059, 0.57, 4.7, 29], "600 K": [0.043, 0.42, 3.9, 29], "900 K": [0.035, 0.35, 3.4, 28]}, "c": {"300 K": [0.0051, 0.049, 0.4, 2.7], "600 K": [0.0037, 0.036, 0.33, 3.0], "900 K": [0.0034, 0.034, 0.33, 3.5]}}, "fermi_level_below_the_valence_band_top_eV": {"300 K": [-0.08, -0.02, 0.07, 0.24], "600 K": [-0.23, -0.11, 0.02, 0.23], "900 K": [-0.41, -0.23, -0.04, 0.2]}, "conductivity_mass_in_electron_masses": {"300 K": [0.69, 0.71, 0.86, 1.4], "600 K": [0.95, 0.96, 1.0, 1.4], "900 K": [1.1, 1.1, 1.2, 1.4]}, "seebeck_mass_in_electron_masses": {"300 K": [0.9, 0.92, 1.1, 1.7], "600 K": [1.2, 1.2, 1.3, 1.7], "900 K": [1.4, 1.4, 1.5, 1.8]}, "highest_power_factor_over_relaxation_time_1e10_W_per_m_K2_s": {"300 K": 5.5, "600 K": 19, "900 K": 39}, "doping_at_that_power_factor_per_cm3": {"300 K": 1e+20, "600 K": 1e+21, "900 K": 1e+21}, "seebeck_coefficient_at_that_power_factor_microvolt_per_K": {"300 K": 111, "600 K": 97, "900 K": 140}, "with_a_coefficient_of_at_least_100_microvolt_per_K": {"highest_power_factor_over_relaxation_time_1e10_W_per_m_K2_s": {"600 K": 19}, "doping_at_that_power_factor_per_cm3": {"600 K": 9e+20}, "seebeck_coefficient_at_that_power_factor_microvolt_per_K": {"600 K": 100}}, "gap_of_these_bands_eV": 2.53}, "structure": {"cell": {"a": 3.775, "c": 18.497}, "sites": [["Mg", "6c", 0, 0, 0.2469], ["Se", "3a", 0, 0, 0], ["S", "3b", 0, 0, 0.5]], "relaxed_in": "r²SCAN", "starting_structure": "a calculated one from the Alexandria database"}, "ground_state": {"method": "r²SCAN", "program": "dft", "energy_above_hull_meV_per_atom": 19, "magnetic_order": "none"}, "notes_on_the_results": {"notes": ["The bands have a gap of 2.53 eV, against a gap of 2.66 eV without spin–orbit coupling.", "Within 0.3 eV of their top, the valence bands have maxima at Γ (one valley) and at Γ (one valley, 0.18 eV lower).", "The highest power factor is sought among the dopings of 10¹⁷ to 10²¹ per cm³ that give the coefficient the carriers' own sign, and leave the Fermi level within 0.5 eV of the gap. At 600 and 900 K it is still rising at one of those limits. At 600 K its coefficient is under 100 μV/K in size, so the carriers' own conduction of heat would leave a poor thermoelectric."], "on_the_method": {"known_error": "In our only tests with gaps over 1 eV in r²SCAN, on three oxides and TiCoSb, whose gaps reach 2.2 eV, it fell short of all 14 measured coefficients, typically by a third."}}, "run_times": {"this_property": ["r²SCAN+SOC single point with band energies, 2 runs (4 atoms, 108 k-points): 10 s (bands at 58 k-points) and 11 s (bands at 74 k-points) on 4 vCPUs (AMD EPYC).", "r²SCAN+SOC single point with band energies (4 atoms, 108 k-points, bands at 122 k-points): 7 s on 16 vCPUs (AMD EPYC).", "BoltzTraP2, band interpolation and Boltzmann transport (4 atoms, 4 bands, 214 irreducible k-points): 5 s on 4 vCPUs (Intel Xeon).", "BoltzTraP2, band interpolation and search for valleys (4 atoms, 4 bands, 214 irreducible k-points): 4 s on 4 vCPUs (Intel Xeon).", "Together these used 3.9 vCPU-minutes."]}}